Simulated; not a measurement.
{"formula": "UNb3O10", "space_group": "Fddd", "property": "phonon spectrum", "method": {"name": "harmonic phonons by finite displacements in r²SCAN+U", "program": "Our DFT code for the forces and phonopy 4.13 for the interpolation, with our own scripts for the force constants and sums", "known_error": "In our tests of r²SCAN, 11 of 136 crystals with a measured structure had an imaginary mode, and in 7 crystals whose lowest mode was at 20i to 73i cm⁻¹, VASP's lay within 9 cm⁻¹ of it."}, "notes": ["The force constants are from frozen waves at 5 distinct wavevectors, on a superlattice that is at least 14 Å across.", "The LO–TO splitting is from Born charges and ε∞ found by perturbation theory in our DFT code with PBEsol+U, on the crystal as relaxed in PBEsol+U, with a U of 4 eV on uranium, so the longitudinal modes and the highest frequency are less sure than the rest.", "The optical frequencies at Γ are without the shift of the longitudinal modes.", "The zone's boundary is listed only where a wave doubles the cell.", "The dispersion's lines are in the reciprocal axes of the conventional cell, and run from Γ up to the wave that doubles the primitive cell. A point with * is interpolated, which is least sure for the lowest branches, and can make a real mode imaginary. At ζ = 0 the longitudinal modes have their shift for that direction. A mode with * that lies below the lowest calculated one may be the interpolation's own error.", "A negative frequency is an imaginary one.", "Wavevectors q are in the reciprocal axes of the conventional cell. After ≡ comes the shortest equivalent one.", "The vibrations are calculated without spin–orbit coupling, which can shift them with such heavy atoms.", "The remaining notes are on the crystal's structure and ground state.", "The ground state's moments on uranium are the spins alone, without the orbital moments that spin–orbit coupling brings. The real moments on uranium, and their order, may be quite different, or they may vanish.", "In our tests on UO₂, CeO₂ and CeF₃, the gap in r²SCAN+U was about 1 to 3 eV too narrow (against the measured gaps in Chen and Kaltsoyannis, J. Phys. Chem. C 126, 11426, 2022; Lukens et al., Chemical Science, 2023; and Itoh et al., Journal of Luminescence, 2009).", "With spin–orbit coupling a gap in r²SCAN+U is usually too narrow, so it needn't be nearer the real one than the gap without.", "r²SCAN+U can choose the wrong magnetic order, or give one to a crystal that really has none."], "caution": "Some of these results are doubtful; see the notes after them.", "structure": {"origin_choice": 2, "cell": {"a": 7.449, "b": 12.857, "c": 15.871}, "sites": [["U", "8a", 0.125, 0.125, 0.125], ["Nb", "8b", 0.125, 0.125, 0.625], ["Nb", "16g", 0.125, 0.125, 0.3849], ["O", "16f", 0.125, 0.3271, 0.125], ["O", "16g", 0.125, 0.125, 0.0071], ["O", "16g", 0.125, 0.125, 0.5004], ["O", "32h", 0.0712, 0.2735, 0.8779]], "relaxed_in": "r²SCAN+U (U = 1 eV on uranium)", "starting_structure": "a measured one from the Crystallography Open Database"}, "values": {"has_imaginary_modes": true, "most_imaginary_frequency_cm-1": -69, "most_imaginary_at": "q = (0, 1, 0)", "highest_frequency_cm-1": 986, "optical_frequencies_at_gamma_cm-1": [-21, -12, -8, 34, 41, 45, 52, 68, 68, 75, 80, 90, 98, 101, 116, 120, 127, 152, 169, 184, 186, 188, 188, 200, 201, 204, 213, 219, 225, 225, 226, 228, 230, 239, 246, 250, 257, 265, 266, 267, 268, 279, 285, 298, 302, 305, 336, 342, 342, 352, 360, 371, 377, 382, 389, 401, 403, 403, 411, 464, 472, 519, 521, 523, 531, 602, 607, 610, 613, 629, 630, 634, 693, 700, 715, 720, 892, 926, 929, 961, 967], "highest_longitudinal_frequency_at_gamma_cm-1": 968, "frequencies_at_zone_boundary_cm-1": {"q = (0, 1, 0)": [-69, -69, 36, 36, 50, 50, 66, 66, 78, 78, 97, 97, 128, 128, 134, 134, 149, 149, 150, 150, 191, 191, 196, 196, 200, 200, 204, 204, 220, 220, 223, 223, 240, 240, 240, 240, 255, 255, 263, 263, 273, 273, 289, 289, 308, 308, 315, 315, 320, 320, 349, 349, 351, 351, 361, 361, 374, 374, 380, 380, 418, 418, 477, 477, 492, 492, 596, 596, 612, 612, 628, 628, 631, 631, 703, 703, 713, 713, 851, 851, 933, 933, 965, 965], "q = (1, 0, 0) ≡ (0, 1, 1)": [-68, -68, 48, 48, 51, 51, 71, 71, 82, 82, 105, 105, 117, 117, 129, 129, 143, 143, 169, 169, 175, 175, 188, 188, 202, 202, 210, 210, 210, 210, 234, 234, 245, 245, 250, 250, 254, 254, 270, 270, 275, 275, 293, 293, 303, 303, 306, 306, 320, 320, 339, 339, 351, 351, 374, 374, 374, 374, 375, 375, 424, 424, 478, 478, 485, 485, 598, 598, 619, 619, 627, 627, 629, 629, 668, 668, 723, 723, 900, 900, 903, 903, 978, 978], "q = (1/2, 1/2, 1/2)": [-17, 18, 58, 62, 66, 71, 71, 80, 80, 92, 98, 108, 114, 128, 133, 139, 146, 154, 162, 167, 178, 182, 182, 189, 190, 205, 207, 214, 214, 215, 227, 228, 231, 244, 245, 248, 251, 260, 266, 270, 274, 276, 284, 296, 298, 305, 306, 314, 321, 326, 334, 342, 346, 349, 364, 364, 371, 378, 381, 384, 414, 427, 469, 477, 478, 500, 578, 607, 619, 620, 622, 624, 636, 637, 683, 692, 714, 723, 849, 905, 917, 921, 965, 972], "q = (0, 0, 1)": [-16, -16, 21, 21, 43, 43, 50, 50, 58, 58, 64, 64, 77, 77, 110, 110, 116, 116, 120, 120, 146, 146, 184, 184, 195, 195, 198, 198, 215, 215, 217, 217, 225, 225, 232, 232, 248, 248, 254, 254, 258, 258, 288, 288, 299, 299, 299, 299, 317, 317, 352, 352, 371, 371, 380, 380, 385, 385, 400, 400, 414, 414, 474, 474, 519, 519, 528, 528, 606, 606, 620, 620, 634, 634, 666, 666, 716, 716, 895, 895, 935, 935, 985, 985]}, "dispersion_cm-1": {"(ζ, 0, 0)": {"ζ = 0": [-12, -8, 0, 0, 0, 11, 34, 41, 45, 52, 68, 75, 80, 82, 90, 98, 116, 120, 127, 152, 163, 182, 184, 186, 188, 200, 201, 204, 213, 219, 221, 225, 226, 228, 230, 239, 246, 249, 257, 265, 266, 267, 268, 279, 285, 285, 302, 305, 309, 336, 342, 342, 354, 360, 371, 377, 382, 389, 401, 403, 411, 464, 472, 496, 519, 521, 523, 602, 607, 610, 613, 629, 630, 634, 693, 700, 715, 720, 788, 892, 926, 929, 961, 967], "ζ = 1/2*": [5, 47, 50, 54, 68, 68, 73, 80, 102, 110, 113, 118, 119, 124, 128, 137, 145, 160, 163, 164, 165, 167, 180, 193, 194, 194, 201, 203, 212, 221, 222, 236, 241, 250, 252, 258, 260, 260, 261, 281, 282, 283, 285, 288, 290, 294, 306, 315, 320, 328, 330, 335, 338, 341, 350, 370, 379, 379, 386, 391, 411, 423, 472, 476, 481, 510, 573, 612, 614, 616, 625, 632, 633, 636, 685, 696, 716, 725, 829, 913, 921, 923, 955, 976], "ζ = 11/12*": [-72, -50, 38, 53, 57, 58, 70, 71, 85, 87, 105, 110, 116, 118, 122, 136, 143, 147, 160, 170, 170, 186, 186, 189, 192, 205, 205, 207, 212, 220, 231, 234, 244, 245, 250, 252, 252, 255, 268, 271, 273, 282, 289, 297, 301, 304, 305, 307, 316, 323, 337, 342, 345, 353, 368, 369, 373, 376, 378, 379, 422, 424, 477, 479, 481, 490, 598, 600, 615, 622, 627, 628, 628, 630, 669, 669, 722, 723, 889, 904, 904, 909, 975, 979], "ζ = 1": [-68, -68, 48, 48, 51, 51, 71, 71, 82, 82, 105, 105, 117, 117, 129, 129, 143, 143, 169, 169, 175, 175, 188, 188, 202, 202, 210, 210, 210, 210, 234, 234, 245, 245, 250, 250, 254, 254, 270, 270, 275, 275, 293, 293, 303, 303, 306, 306, 320, 320, 339, 339, 351, 351, 374, 374, 374, 374, 375, 375, 424, 424, 478, 478, 485, 485, 598, 598, 619, 619, 627, 627, 629, 629, 668, 668, 723, 723, 900, 900, 903, 903, 978, 978]}, "(0, ζ, 0)": {"ζ = 0": [-21, -12, -8, 0, 0, 0, 34, 45, 52, 68, 68, 75, 78, 80, 90, 101, 116, 120, 127, 140, 169, 184, 186, 186, 188, 200, 201, 204, 213, 219, 225, 225, 226, 228, 230, 239, 246, 249, 257, 265, 266, 266, 267, 279, 285, 296, 298, 302, 305, 336, 342, 343, 352, 360, 371, 377, 382, 393, 403, 403, 411, 464, 472, 483, 519, 521, 531, 602, 607, 610, 613, 629, 630, 634, 693, 700, 715, 720, 791, 892, 926, 929, 961, 967], "ζ = 1/2*": [-20, 30, 35, 37, 53, 62, 64, 67, 69, 74, 81, 101, 112, 114, 115, 124, 128, 130, 150, 164, 164, 167, 179, 188, 191, 193, 199, 204, 208, 216, 219, 231, 233, 233, 234, 241, 251, 252, 255, 259, 260, 278, 287, 291, 293, 295, 296, 308, 328, 329, 345, 346, 353, 359, 365, 366, 374, 382, 392, 396, 420, 448, 472, 493, 497, 505, 542, 607, 614, 615, 616, 623, 632, 637, 696, 704, 711, 719, 811, 882, 930, 932, 960, 969], "ζ = 1": [-69, -69, 36, 36, 50, 50, 66, 66, 78, 78, 97, 97, 128, 128, 134, 134, 149, 149, 150, 150, 191, 191, 196, 196, 200, 200, 204, 204, 220, 220, 223, 223, 240, 240, 240, 240, 255, 255, 263, 263, 273, 273, 289, 289, 308, 308, 315, 315, 320, 320, 349, 349, 351, 351, 361, 361, 374, 374, 380, 380, 418, 418, 477, 477, 492, 492, 596, 596, 612, 612, 628, 628, 631, 631, 703, 703, 713, 713, 851, 851, 933, 933, 965, 965]}, "(0, 0, ζ)": {"ζ = 0": [-21, -12, -8, 0, 0, 0, 34, 41, 45, 52, 68, 68, 75, 90, 98, 101, 116, 120, 127, 152, 156, 169, 184, 186, 188, 188, 200, 201, 204, 213, 221, 225, 225, 226, 230, 239, 246, 248, 257, 265, 266, 267, 268, 279, 285, 298, 302, 305, 326, 342, 342, 352, 360, 361, 371, 377, 382, 389, 401, 403, 403, 411, 464, 472, 519, 521, 523, 531, 602, 607, 610, 629, 630, 634, 681, 700, 715, 720, 892, 907, 926, 961, 967, 968], "ζ = 1/2*": [-17, -17, 6, 22, 29, 47, 51, 60, 62, 69, 72, 74, 75, 76, 99, 110, 112, 120, 123, 123, 144, 166, 183, 188, 189, 197, 198, 198, 200, 205, 224, 226, 232, 234, 238, 240, 241, 244, 248, 249, 256, 263, 270, 278, 286, 301, 305, 318, 319, 336, 339, 354, 371, 371, 375, 377, 381, 387, 399, 402, 410, 413, 466, 475, 519, 520, 524, 530, 604, 609, 615, 624, 634, 634, 672, 684, 713, 720, 900, 901, 916, 952, 974, 983], "ζ = 1": [-16, -16, 21, 21, 43, 43, 50, 50, 58, 58, 64, 64, 77, 77, 110, 110, 116, 116, 120, 120, 146, 146, 184, 184, 195, 195, 198, 198, 215, 215, 217, 217, 225, 225, 232, 232, 248, 248, 254, 254, 258, 258, 288, 288, 299, 299, 299, 299, 317, 317, 352, 352, 371, 371, 380, 380, 385, 385, 400, 400, 414, 414, 474, 474, 519, 519, 528, 528, 606, 606, 620, 620, 634, 634, 666, 666, 716, 716, 895, 895, 935, 935, 985, 985]}}, "density_of_states": {"bin_width_cm-1": 50, "percent_of_modes": [3, 10, 8, 10, 12, 10, 9, 8, 3, 4, 1, 1, 8, 2, 3, 0, 0, 2, 3, 2], "percent_imaginary": 0.5}, "mean_frequency_cm-1": null, "zero_point_energy_meV_per_atom": null, "vibrational_entropy_J_per_K_mol_atoms": null, "isochoric_heat_capacity_J_per_K_mol_atoms": null}, "ground_state": {"method": "r²SCAN+U", "program": "our DFT code", "energy_above_hull_meV_per_atom": 0, "magnetic_order": "ferromagnetic", "kind_of_order_is_decided_in_this_method": false}, "notes_on_the_results": {"notes": ["There are imaginary modes at 5 of the 5 wavevectors that were calculated. The lowest calculated mode is 69i cm⁻¹ at the zone-boundary point q = (0, 1, 0). It has 89% of its kinetic energy on O and 11% on Nb. O moves furthest. So the crystal would distort at 0 K, unless zero-point motion prevents it. Heat can make such a structure stable, which harmonic phonons can't show.", "The sums over the modes don't count as values, since they need every mode to be real. With every imaginary mode, which is 0.5% of all, taken as a real one of the same size, the sums over the zone give a mean frequency of 344 cm⁻¹, a zero-point energy of 64.1 meV per atom, and at 298 K an entropy of 22.6 and a heat capacity of 19.4 J/(K·mol of atoms). The lowest gap in the spectrum runs from 638 to 666 cm⁻¹.", "The forces are those of its calculated ferromagnetic order at 0 K.", "The remaining notes are on the crystal's structure and ground state.", "The magnetic order is undecided, since the lowest states are too close to rank with confidence."]}, "run_times": {"this_property": ["Our DFT code, r²SCAN+U single point, 38 runs (spin-polarised): from 43 s (28 atoms, 96 k-points) to 22 min (56 atoms, 48 k-points) on 16 vCPUs (AMD EPYC), summing to 7.9 h.", "Our DFT code, r²SCAN+U single point, 67 runs (56 atoms, 48 k-points, spin-polarised): 5.6 to 30 min each on 32 vCPUs, summing to 17 h.", "Our DFT code, PBEsol+U single point, 2 runs (28 atoms, 3×3×3 k-mesh, spin-polarised): 23 to 30 s each on 4 vCPUs (AMD EPYC).", "Our DFT code, PBEsol+U single point (28 atoms, 5×5×5 k-mesh, spin-polarised): 25 s on 16 vCPUs (AMD EPYC).", "Our DFT code, PBEsol+U search for the lowest filling of the orbitals (28 atoms, 2×2×2 k-mesh, spin-polarised, light settings): 2.0 min on 4 vCPUs (AMD EPYC).", "Our DFT code, PBEsol+U relaxation (28 atoms, 3×3×3 k-mesh, spin-polarised, 8 steps): 68 s on 16 vCPUs (AMD EPYC).", "Our DFT code, PBEsol+U single point with band energies, 2 runs (28 atoms, 5×5×5 k-mesh, spin-polarised): 36 s (bands at 31 k-points) and 43 s (bands at 66 k-points) on 16 vCPUs (AMD EPYC).", "Our DFT code, PBEsol+U DFPT permittivity and Born charges with their ground state (28 atoms, 45 k-points, 192-point k-mesh for the field's response in a reduced basis, spin-polarised): 6.8 min on 32 vCPUs (AMD EPYC).", "phonopy, phonon spectrum and thermal properties from given force constants (28 atoms): 11 s on 4 vCPUs (AMD EPYC).", "phonopy, phonon density of states from given force constants (28 atoms): 5 s on 4 vCPUs (AMD EPYC).", "phonopy, phonon dispersion from given force constants (28 atoms): 3 s on 4 vCPUs (AMD EPYC).", "Together these used 681 vCPU-hours."]}}